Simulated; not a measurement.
{"formula": "Mg4Ta2O9", "space_group": "P-3c1", "property": "Seebeck coefficient against doping and temperature", "of": {"carriers": "electrons"}, "method": {"name": "Boltzmann equation at a constant relaxation time, on HSE06's bands with spin–orbit coupling, as our own script fitted them to its levels and r²SCAN's", "program": "The DFT code and BoltzTraP2 26.3.1", "known_error": "In our only tests with gaps over 1 eV in r²SCAN, on three oxides and TiCoSb, whose gaps reach 2.2 eV, it fell short of all 14 measured coefficients, typically by a third. Our checks add no k-points between the lines that a note describes, so a value can occasionally be off by several times what they show, above all where many bands cross near an edge, as in a supercell."}, "notes": ["Each mass is that of one parabolic band with as many electrons and the same conductivity or Seebeck coefficient.", "The values without an axis are for grains of all orientations side by side.", "While one sign of carrier conducts, the coefficient depends on how the relaxation time changes with energy, and not on its length. The second set of values has scattering in proportion to the density of states, which in doped crystals missed measurements by more, nearly always falling short, and sometimes had the wrong sign.", "The highest power factor is sought among the dopings of 10¹⁷ to 10²¹ per cm³ that give the coefficient the carriers' own sign, and leave the Fermi level within 0.5 eV of the gap.", "Doping only moves the Fermi level in the static crystal's bands, which is crude at 10²¹ per cm³. Phonon drag and polarons are left out, and whether the crystal can be so doped or so heated isn't calculated.", "The remaining notes are on the crystal's structure and ground state.", "In a wide-gap oxide of Ti, V, Nb, Ta, Mo or W, the gap in r²SCAN is typically 0 to 15% below the measured edge of absorption, by our tests."], "structure": {"cell": {"a": 5.156, "c": 14.03}, "sites": [["Mg", "4d", "1/3", "2/3", 0.0162], ["Mg", "4d", "1/3", "2/3", 0.3094], ["Ta", "4c", 0, 0, 0.1426], ["O", "6f", 0.2885, 0, 0.25], ["O", "12g", 0.0287, 0.3467, 0.9153]], "relaxed_in": "r²SCAN", "starting_structure": "a measured one from the Crystallography Open Database"}, "values": {"net_doping_per_cm3": [1e+18, 1e+19, 1e+20, 1e+21], "seebeck_coefficient_microvolt_per_K": {"300 K": [-527, -331, null, -47], "600 K": [-632, -434, -244, null], "900 K": [-700, -502, -308, null]}, "seebeck_coefficient_with_scattering_by_density_of_states_microvolt_per_K": {"300 K": [-468, -273, null, 5], "600 K": [-560, -362, null, -18], "900 K": [-620, -422, -227, -53]}, "seebeck_coefficient_by_axis_microvolt_per_K": {"a": {"300 K": [null, null, null, null], "600 K": [null, null, null, null], "900 K": [null, null, null, null]}, "c": {"300 K": [null, null, null, null], "600 K": [null, null, null, null], "900 K": [null, null, null, null]}}, "conductivity_over_relaxation_time_1e18_per_ohm_m_s": {"300 K": [null, null, null, null], "600 K": [null, null, null, null], "900 K": [null, null, null, null]}, "conductivity_over_relaxation_time_by_axis_1e18_per_ohm_m_s": {"a": {"300 K": [null, null, null, null], "600 K": [null, null, null, null], "900 K": [null, null, null, null]}, "c": {"300 K": [null, null, null, null], "600 K": [null, null, null, null], "900 K": [null, null, null, null]}}, "fermi_level_above_the_conduction_band_bottom_eV": {"300 K": [-0.09, -0.03, 0.04, 0.21], "600 K": [-0.25, -0.13, 0.0, 0.18], "900 K": [-0.45, -0.27, -0.08, 0.13]}, "conductivity_mass_in_electron_masses": {"300 K": [null, null, null, null], "600 K": [null, null, null, null], "900 K": [null, null, null, null]}, "seebeck_mass_in_electron_masses": {"300 K": [null, null, null, 1.6], "600 K": [1.5, 1.5, 1.5, null], "900 K": [1.6, 1.7, 1.7, null]}, "highest_power_factor_over_relaxation_time_1e10_W_per_m_K2_s": {"300 K": null, "600 K": null, "900 K": null}, "doping_at_that_power_factor_per_cm3": {"300 K": null, "600 K": null, "900 K": null}, "seebeck_coefficient_at_that_power_factor_microvolt_per_K": {"300 K": null, "600 K": null, "900 K": null}, "gap_of_these_bands_eV": 5.92}, "ground_state": {"method": "r²SCAN", "program": "dft", "energy_above_hull_meV_per_atom": 0, "magnetic_order": "none"}, "notes_on_the_results": {"notes": ["The bands are r²SCAN's, corrected by a fit to HSE06's own levels at 37 k-points. Near the edges the fit misses a point that is left out of it by about 4 meV, on average.", "The bands have a gap of 5.92 eV, against a gap of 4.79 eV in r²SCAN with spin–orbit coupling.", "The sums count the calculated bands' states within 1.2 eV of the band edges, with BoltzTraP2's limit on the Fermi function's argument (fd._FD_XMAX) set to 60. For the second set, our script finds the mean squared velocity at each energy in bins of 0.005 meV, on up to eight randomly shifted k-meshes.", "BoltzTraP2 interpolated the bands from 483 k-points that symmetry leaves distinct, and misses further points near the edges by about 1 meV. The crystal's lattice planes lie up to 14.0 Å apart, so each k-point near a band edge was put on a line of 16 across the zone, at right angles to those planes. As a check, the sums were repeated with lines of half as many, and with a Fourier series that is smoother from one line to the next, each time with other random shifts. That changes the given tables of Seebeck coefficients and conductivities by 5% or less, with a coefficient's size taken as at least 86 μV/K and at most 500. Any that it changes by over 5%, or doesn't give, is null, as is an axis's coefficient wherever its conductivity is. So is any mass or power factor that rests on one, or itself changes by over 10%, or whose best doping isn't settled."]}, "run_times": {"this_property": ["r²SCAN+SOC single point with band energies, 11 runs (30 atoms, 36 k-points): from 17 s (bands at 7 k-points) to 2.9 min (bands at 63 k-points) on 16 vCPUs, summing to 19 min.", "Gaussian-process model of a hybrid's correction to the bands, 3 runs: 1 to 2 s each on 4 vCPUs (Intel Xeon), summing to 4 s.", "HSE06+SOC single point with band energies, 5 runs (30 atoms, 36 k-points, bands at 6 k-points, light settings): 2.8 to 3.0 min each on 32 vCPUs (AMD EPYC), summing to 15 min.", "BoltzTraP2, band interpolation and Boltzmann transport, 3 runs (30 atoms, 30 bands): from 40 s (247 irreducible k-points) to 63 s (483 irreducible k-points) on 4 vCPUs (AMD EPYC), summing to 2.5 min.", "Together these used 13 vCPU-hours."]}}